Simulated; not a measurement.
{"formula": "Mg6SnO8", "space_group": "Fm-3m", "property": "point defect", "of": {"defect": "N on O's site", "site": ["O", "24e", 0.2391, 0, 0]}, "method": {"name": "r²SCAN supercell at one k-point, searched from several starting structures in PBEsol, corrected for its size, and set against HSE06's band edges", "program": "VASP 6.6.1, with our DFT code for the band edges and the permittivity, our DFT code for the search for higher spins, and pydefect 0.10.1 for the correction", "known_error": "Twenty-four acceptors' levels were 0.26 eV from measured ones on average, and mostly too deep; formation energies were 0.5 eV off for Schottky and Frenkel pairs, nearly all in halides, and a like calculation of neutral oxygen vacancies was 0.8 eV off."}, "notes": ["The remaining notes are on the crystal's structure and ground state.", "The gap in r²SCAN is typically 20 to 30% too narrow, by our tests."], "caution": "Some of these results are doubtful; see the notes after them.", "structure": {"cell": {"a": 8.537}, "sites": [["Mg", "24d", 0, 0.25, 0.25], ["Sn", "4a", 0, 0, 0], ["O", "8c", 0.25, 0.25, 0.25], ["O", "24e", 0.2391, 0, 0]], "relaxed_in": "r²SCAN", "starting_structure": "a guess, made by putting other elements into a known structure and scaling its cell"}, "values": {"host_band_gap_eV": 5.57, "stable_charges": null, "transition_levels": [{"charges": "+2/+1", "above_valence_band_eV": null, "below_conduction_band_eV": null}, {"charges": "+1/0", "above_valence_band_eV": 1.23, "below_conduction_band_eV": 4.34}, {"charges": "0/-1", "above_valence_band_eV": 2.47, "below_conduction_band_eV": 3.1}], "formation_energy_with_fermi_level_at_valence_band_top_eV": {"+2": null, "+1": 2.54, "0": 3.77, "-1": 6.24}, "formation_energy_with_fermi_level_in_mid_gap_eV": 3.45, "growth_for_these_energies": {"favours_the_defect": "most", "chemical_potentials_from_elements_at_0_K_eV": {"N": -1.03, "O": -2.84}, "in_equilibrium_with": ["the phases into which the crystal would decompose, in its place", "N₂ gas at 1000 K and 1 bar", "elemental Sn", "solid MgO from the Materials Project", "solid Mg₂SnO₄ from Alexandria"]}, "unpaired_electrons": {"+2": 3, "+1": 2, "0": 1, "-1": 0}, "capture_of_a_carrier": {"charge_before": 0, "captures": "electron", "zero_phonon_line_eV": 3.1, "relaxation_energy_eV": null, "mean_phonon_energy_meV": null, "huang_rhys_factor": null, "classical_barrier_to_nonradiative_capture_eV": null, "emission_peak_if_radiative_eV": null, "emission_width_at_300_K_eV": null}}, "ground_state": {"method": "r²SCAN", "program": "our DFT code", "energy_above_hull_meV_per_atom": 64, "magnetic_order": "none"}, "notes_on_the_results": {"notes": ["The perfect crystal gains by a distortion that a defect or a carrier set off in another calculation, so it is probably unstable at 0 K, and these numbers are for the undistorted form.", "Charges from +3 to −1 were calculated, in a supercell of 90 atoms whose images lie 10.5 Å apart. There, at one mean-value k-point, away from Γ, VASP relaxed 20 defect structures with PBEsol, and then, with r²SCAN, the best at each charge that the defect held. A relaxation stops, often at its first step in the second functional, once it is predicted to gain under 4 meV more in the first or 8 meV in the second, and that gain is counted. One that runs out of steps may have up to 50 meV left. The size correction (after Kumagai and Oba) uses a static permittivity of 9.7. Of two sites it is on the one that is lowest at a charge of −1, by 0.13 eV in PBEsol. Its other charges were started only there, and on another site its levels may differ.", "Aligned by the mean electrostatic potential, HSE06's valence-band top lies 0.78 eV below r²SCAN's, and its conduction-band bottom 0.13 eV above r²SCAN's, whose gap is 4.66 eV with the supercell's settings. These values leave out spin–orbit coupling, which hardly changes the ground state's gap. Unless it is said below, a deep level stays put while those edges move, so its depth changes by that edge's shift.", "At a charge of −1, it has 1 Sn at 2.01 Å and 4 Mg at 2.09 Å, where O had 1 Sn at 2.04 Å and 4 Mg at 2.14 Å. At a charge of 0, with one unpaired electron and 58% of the atoms' spin on one N, it has 1 Sn at 2.12 Å and 4 Mg at 2.16 Å, where O had 1 Sn at 2.04 Å and 4 Mg at 2.14 Å. At a charge of +1, with two unpaired electrons and 67% of the atoms' spin on one N, it has 1 Sn at 2.23 Å and 4 Mg at 2.26 Å, where O had 1 Sn at 2.04 Å and 4 Mg at 2.14 Å. At a charge of +2, with three unpaired electrons and 60% of the atoms' spin on one N, it has 4 Mg at 2.35 Å and 1 Sn at 2.42 Å, where O had 1 Sn at 2.04 Å and 4 Mg at 2.14 Å, and lies 0.3 Å off the site.", "These energies put the crystal 64 meV per atom above its competing phases of other formulas, so it is taken as level with them, which narrows the chemical potentials' range or fixes them.", "Where a closed shell's last filled and first empty orbitals lay close in energy and were at least partly localised, our DFT code relaxed it in r²SCAN both without spin and as a triplet. For the charge of +3, where they lay 0.66 eV apart, the triplet was then relaxed in VASP too, and there it lies 0.45 eV lower than the closed shell, and so takes its place. No state with opposed spins and no net moment was sought.", "At a charge of 0 the defect can capture an electron from the conduction-band bottom, which frees 3.10 eV. The energy that the atoms then give to phonons is too sensitive to the small forces that were left on the initial structure, so it isn't given, and nor is what follows from it. Any error in HSE06's gap passes into these energies.", "This method gives each carrier all of its band edge's move from r²SCAN to HSE06, or none of it, though a carrier may really take a part. Carriers that several atoms near the defect share are given none, which may leave the calculated state too low at a charge of +3, +2, +1 and 0. So the energy at a charge of +3 or +2 turns on that, and isn't settled. That leaves the list of stable charges and the level (+2/+1) unsettled.", "These numbers aren't settled, and are only for information. The charges that came out stable are +2, +1, 0 and −1. With the Fermi level at the valence-band top, the formation energy came out at 2.44 eV at a charge of +3 and 2.23 eV at +2. Counted from the valence-band top, the runs put the level (+2/+1) at 0.31 eV.", "N₂ and O₂ are taken as no richer than at 1000 K and 1 bar, and all else is at 0 K. No growth is in equilibrium with so unstable a crystal. Its own atoms' chemical potentials are on average 0.06 eV higher than those that are used, and one element's may be many times that, which would shift the formation energies, but not the levels.", "By this method, the last hole at a charge of +2 is bound hardly more deeply, if at all, than one that traps itself in the perfect crystal, which gains 0.51 eV with its self-interaction avoided. So it may belong or pass to the host, and that charge may not be stable. Each charge's spin was chosen at a k-point that splits degenerate levels, and in PBEsol unless another came close there or a triplet was run as above, so a higher one may be the true one. Only the nearest neighbours are listed, so longer bonds may be left out. HSE06 often makes so wide a gap too narrow, by a few tenths of an eV or, in the widest, by over 2 eV, so levels may lie further from one edge or both than is given, and one just inside the true gap may be missed. The edges' error also passes into the formation energies of charged states, and of those with a shallow or localised carrier."]}, "run_times": {"this_property": ["Our DFT code, HSE06 single point with band energies (15 atoms, 3×3×3 k-mesh, bands at 1 k-point): 12 s on 16 vCPUs (AMD EPYC).", "Our DFT code, r²SCAN single point with band energies (15 atoms, 5×5×5 k-mesh, bands at 4 k-points): 4 s on 4 vCPUs (AMD EPYC).", "Our DFT code, r²SCAN DFPT Γ-point phonons, permittivity and Born charges with their ground state (15 atoms, 4×4×4 k-mesh, further k-points of its own for the field's response): 16 s on 16 vCPUs (AMD EPYC).", "pydefect, finite-size charge corrections, 26 runs: 2 to 5 s each on 4 vCPUs, summing to 59 s.", "Our DFT code, r²SCAN relaxation of a supercell's atoms, to compare its spins, 2 runs (90 atoms, 1 k-point): 3.1 min (2 steps) and 39 min (spin-polarised, 13 steps) on 4 vCPUs (Intel Xeon).", "Its runs, timed or not, include those on the perfect crystal, and any on an element, but not those behind its hull of competing phases."]}}